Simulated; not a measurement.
{"formula": "Cd4Te3Se", "space_group": "Pmm2", "property": "point defect", "of": {"defect": "interstitial Te"}, "method": {"name": "r²SCAN+rVV10 supercell at one k-point, searched from several starting structures in PBEsol, corrected for its size, and set against HSE06's band edges", "program": "VASP 6.6.1, with our DFT code for the band edges and the permittivity, and pydefect 0.10.1 for the correction", "known_error": "This sort of defect wasn't checked systematically, but donors' levels deeper than 0.1 eV were 0.4 eV from measured ones on average, and anion vacancies' 0.6 eV; formation energies were 0.5 eV off for Schottky and Frenkel pairs, nearly all in halides, and a like calculation of neutral oxygen vacancies was 0.8 eV off."}, "notes": ["Charges from +2 to −2 were calculated, in a supercell of 48 atoms whose images lie 11.1 Å apart. There, at one mean-value k-point, away from Γ, VASP relaxed 23 defect structures with PBEsol, and then, with r²SCAN+rVV10, the best at each charge that the defect held. A relaxation stops, often at its first step in the second functional, once it is predicted to gain under 4 meV more in the first or 8 meV in the second, and that gain is counted. One that runs out of steps may have up to 50 meV left. The size correction (after Kumagai and Oba) uses a static permittivity of 10.4 to 10.5 by axis.", "The remaining notes are on the crystal's structure and ground state.", "Without spin–orbit coupling, a narrow gap in r²SCAN+rVV10 of a compound of Sb, Te, Hg or Tl can be too wide as well as too narrow.", "With spin–orbit coupling a gap in r²SCAN+rVV10 is usually too narrow, so it needn't be nearer the real one than the gap without."], "caution": "Some of these results are doubtful; see the notes after them.", "structure": {"cell": {"a": 4.538, "b": 9.084, "c": 6.394}, "sites": [["Cd", "1a", 0, 0, 0], ["Cd", "1b", 0, 0.5, 0.0353], ["Cd", "2h", 0.5, 0.2618, 0.5], ["Te", "1c", 0.5, 0, 0.2603], ["Te", "2g", 0, 0.2581, 0.7595], ["Se", "1d", 0.5, 0.5, 0.2581]], "relaxed_in": "r²SCAN+rVV10", "starting_structure": "a calculated one from the Materials Project"}, "values": {"host_band_gap_eV": 1.39, "stable_charges": [2, 1, 0], "transition_levels": [{"charges": "+2/+1", "above_valence_band_eV": 0.08, "below_conduction_band_eV": 1.31}, {"charges": "+1/0", "above_valence_band_eV": 0.17, "below_conduction_band_eV": 1.23}], "formation_energy_with_fermi_level_at_valence_band_top_eV": {"+2": 1.25, "+1": 1.33, "0": 1.5}, "formation_energy_with_fermi_level_in_mid_gap_eV": 1.5, "growth_for_these_energies": {"favours_the_defect": "most", "chemical_potentials_from_elements_at_0_K_eV": {"Te": 0.0}, "in_equilibrium_with": ["the phases into which the crystal would decompose, in its place", "elemental Te"]}, "opposite_growth": {"chemical_potentials_from_elements_at_0_K_eV": {"Te": -1.03}, "in_equilibrium_with": ["the phases into which the crystal would decompose, in its place", "elemental Cd", "solid CdTe from the Materials Project"], "adds_to_formation_energy_eV": 1.03}, "unpaired_electrons": {"+2": 0, "+1": 1, "0": 0}, "capture_of_a_carrier": {"charge_before": 1, "captures": "electron", "zero_phonon_line_eV": 1.23, "relaxation_energy_eV": 0.25, "mean_phonon_energy_meV": 15, "huang_rhys_factor": 16.9, "classical_barrier_to_nonradiative_capture_eV": 0.98, "emission_peak_if_radiative_eV": 0.98, "emission_width_at_300_K_eV": 0.27}}, "ground_state": {"method": "r²SCAN+rVV10", "program": "our DFT code", "energy_above_hull_meV_per_atom": 8, "magnetic_order": "none"}, "notes_on_the_results": {"notes": ["Aligned by the mean electrostatic potential, HSE06's valence-band top lies 0.22 eV below r²SCAN+rVV10's, and its conduction-band bottom 0.20 eV above r²SCAN+rVV10's, whose gap is 0.97 eV with the supercell's settings. These values leave out spin–orbit coupling, which narrows the ground state's gap by 0.21 eV. Unless it is said below, a deep level stays put while those edges move, so its depth changes by that edge's shift.", "At a charge of 0, it has 1 Se at 2.56 Å and 2 Cd at 2.75 to 2.81 Å, and one Se atom has moved 1.5 Å away from it. At a charge of +1, with one unpaired electron and 56% of the atoms' spin on one Te and one Se, it has 1 Se at 2.51 Å and 2 Cd at 2.84 to 2.87 Å, and one Se atom has moved 1.6 Å away from it. At a charge of +2, it has 1 Se at 2.73 Å and 4 Cd at 2.84 to 3.06 Å, and one Se atom has moved 2.6 Å away from it.", "These energies put the crystal 8 meV per atom above its competing phases of other formulas, which is within the functional's error, so it is taken as level with them, which narrows the chemical potentials' range or fixes them.", "At a charge of +1 the defect can capture an electron from the conduction-band bottom, which frees 1.23 eV. The atoms then move, by 5.5 amu^½ Å in mass-weighted distance, and give 0.25 eV to phonons, so the emission peaks at 0.98 eV. Of that relaxation, 0.06 eV is the correction for the cell's size, mostly for the ions' polarisation beyond it. The motion and its forces are only those within the cell. By the forces that set off that motion, the phonons' mean energy is 15 meV, and so the Huang–Rhys factor is 17. That makes the band 0.14 eV wide at half its height in the cold, and 0.27 eV at 300 K. The two states' parabolas cross 0.98 eV up, which is the classical barrier to capture without light. Any error in HSE06's gap passes into these energies. Stiff modes rule the phonons' mean energy, so the Huang–Rhys factor is a lower bound. In our tests in GaN, this method's emission peaks were 0.15 to 0.9 eV too low.", "That near the valence-band top, and at so high a charge, (+2/+1) may not lie in the gap at all, given the error of the correction for the cell's size.", "With the Fermi level at the valence-band top, the formation energy is 4.02 eV at a charge of −1 and 5.99 eV at −2. By these runs those charges are never stable, and in a larger cell the defect may not keep them.", "The level (+2/+1) lies inside r²SCAN's own valence band, and would leave the gap if it moved with that edge to HSE06's. The level (+1/0) lies inside r²SCAN's own valence band, and would leave the gap if it moved with that edge to HSE06's. The charge +1 is stable by only 0.04 eV, which is within this method's error, so it may not be stable at all. Each charge's spin was chosen at a k-point that splits degenerate levels, and in PBEsol unless another came close there, so a higher one may be the true one. Only its likeliest places were calculated, so a lower one may have been missed. At a charge of +2 it has pushed one Se so far that it may have taken that atom's site, and left that atom as the interstitial. The two may then cost less apart. Only the nearest neighbours are listed, so longer bonds may be left out."]}, "run_times": {"this_property": ["Our DFT code, r²SCAN single point, 2 runs (8 atoms): 12 s (36 k-points) and 19 s (140 k-points) on 4 vCPUs.", "Our DFT code, r²SCAN single point with band energies, 3 runs (8 atoms): from 8 s (36 k-points, bands at 4 k-points) to 22 s (36 k-points, bands at 78 k-points) on 4 vCPUs, summing to 50 s.", "Our DFT code, HSE06 single point with band energies (8 atoms, 72 k-points, bands at 1 k-point): 98 s on 16 vCPUs (AMD EPYC).", "Our DFT code, r²SCAN DFPT Γ-point phonons, permittivity and Born charges with their ground state (8 atoms, 96 k-points, 350-point k-mesh for the density and further k-points of its own for the field's response): 18 min on 4 vCPUs (Intel Xeon 6975P-C).", "pydefect, finite-size charge corrections, 20 runs: 1 to 4 s each on 4 vCPUs (AMD EPYC), summing to 50 s.", "Its runs, timed or not, include those on the perfect crystal, and any on an element, but not those behind its hull of competing phases."]}}